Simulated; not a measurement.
{"formula": "SrMg2BiSb", "space_group": "P3m1", "property": "lattice thermal conductivity", "of": {"temperature_K": 600}, "method": {"name": "the phonons' Boltzmann equation with three-phonon, four-phonon and isotope scattering, and wave-like tunnelling between branches, on forces from r²SCAN+rVV10", "program": "The DFT code, phono3py 4.13 and FourPhonon 1.3, with our own scripts for the force constants", "known_error": "In our test of r²SCAN near 300 K on 44 crystals that are bonded in three dimensions, it lay typically 13% above single crystals' measured values and 50% above polycrystals', and one in ten was off by a factor of 2."}, "notes": ["Bi and Sb are ordered here on sites with like surroundings, over which a real sample may mix them at random. The conductivity is the ordered model's. Scattering by disorder is left out, so the disordered alloy's may be several times lower, above all where it mixes unlike masses.", "The conductivity is a mean over directions, for the perfect lattice as it is at 0 K, whether or not that survives to this temperature.", "The force constants were fitted to the forces in 166 randomly displaced supercells, with Born charges found by perturbation theory with r²SCAN.", "The strongest bonds set the cubic forces' share, which says little of a loosely held atom.", "The carriers' medians are weighted by the heat that each mode carries, and that of the free path needn't be the product of the other two. These medians follow whichever modes still carry the heat, so more scattering can raise them.", "Branches are counted from the lowest at each wavevector.", "The phonons' mesh has 2,601 wavevectors, and a listed mode's share of the heat is that of all its equivalent wavevectors together. The modes nearest Γ also stand for the longer waves that the mesh misses, so their shares, and those of the lowest frequencies, depend on the mesh. The four-phonon rates are sampled at random, so the lifetime and share of a mode that is scattered mostly that way can be far off.", "Tunnelling between branches is in the conductivity, and is left out of the shares of the heat and of the medians.", "Wavevectors q are in the reciprocal axes of the conventional cell.", "The vibrations are calculated without spin–orbit coupling, which can shift them with such heavy atoms.", "The remaining notes are on the crystal's structure and ground state.", "Without spin–orbit coupling, the gap in r²SCAN+rVV10 of a compound of Pb, Bi or Po can be far wider than the real one, as it is in PbTe and Bi₂Te₃.", "With spin–orbit coupling a gap in r²SCAN+rVV10 is usually too narrow, so it needn't be nearer the real one than the gap without."], "values": {"conductivity_W_per_m_K": 2.3, "conductivity_by_axis_W_per_m_K": {"a": 2.5, "b": 2.5, "c": 2.0}, "isotopically_pure_conductivity_W_per_m_K": 2.3, "conductivity_in_100_nm_grains_W_per_m_K": 1.8, "conductivity_by_axis_within_one_100_nm_grain_W_per_m_K": {"a": 1.9, "b": 1.9, "c": 1.4}, "frequency_below_which_heat_is_carried_in_100_nm_grains_cm-1": {"50%": 50, "90%": 91}, "percent_of_heat_by_the_lowest_three_branches_in_100_nm_grains": 73, "lattice_thermal_diffusivity_mm2_per_s": 1.7, "isochoric_heat_capacity_MJ_per_m3_K": 1.33, "heat_carriers": {"median_free_path_nm": 21, "median_speed_km_per_s": 1.7, "median_lifetime_ps": 12, "percent_of_heat_capacity_that_carries_half_the_heat": 2.7}, "frequency_below_which_heat_is_carried_cm-1": {"50%": 46, "90%": 86}, "percent_of_heat_by_frequency_cm-1": {"0 to 20": 13, "20 to 30": 11, "30 to 40": 16, "40 to 50": 18, "50 to 60": 15, "60 to 70": 7, "70 to 80": 6, "80 to 90": 5, "90 to 100": 4, "over 100": 5}, "percent_of_heat_by_branch": {"1": 31, "2": 25, "3": 22, "4": 8, "5": 8, "6": 2, "7 to 15": 4}, "modes_that_carry_the_most_heat": [{"branch": 2, "at": "q = (1/17, 0, 1/9)", "equivalent_wavevectors": 6, "frequency_cm-1": 15, "speed_km_per_s": 2.2, "lifetime_ps": 120, "percent_of_heat": 2.7}, {"branch": 3, "at": "q = (1/17, 0, 0)", "equivalent_wavevectors": 6, "frequency_cm-1": 19, "speed_km_per_s": 3.9, "lifetime_ps": 28, "percent_of_heat": 2.2}, {"branch": 1, "at": "q = (0, 1/17, 1/9)", "equivalent_wavevectors": 6, "frequency_cm-1": 15, "speed_km_per_s": 2.2, "lifetime_ps": 84, "percent_of_heat": 1.9}, {"branch": 3, "at": "q = (0, 0, 1/9)", "equivalent_wavevectors": 2, "frequency_cm-1": 17, "speed_km_per_s": 3.6, "lifetime_ps": 63, "percent_of_heat": 1.5}, {"branch": 1, "at": "q = (1/17, 0, 1/9)", "equivalent_wavevectors": 6, "frequency_cm-1": 14, "speed_km_per_s": 2.0, "lifetime_ps": 79, "percent_of_heat": 1.4}, {"branch": 1, "at": "q = (1/17, 0, 0)", "equivalent_wavevectors": 6, "frequency_cm-1": 11, "speed_km_per_s": 2.3, "lifetime_ps": 48, "percent_of_heat": 1.3}, {"branch": 3, "at": "q = (1/17, 1/17, 1/9)", "equivalent_wavevectors": 12, "frequency_cm-1": 36, "speed_km_per_s": 3.6, "lifetime_ps": 13, "percent_of_heat": 1.2}, {"branch": 3, "at": "q = (0, 1/17, 1/9)", "equivalent_wavevectors": 6, "frequency_cm-1": 25, "speed_km_per_s": 3.6, "lifetime_ps": 20, "percent_of_heat": 1.1}], "heat_capacity_weighted_anharmonic_linewidth_percent_of_frequency": 2.2, "cubic_forces_at_classical_thermal_displacements_percent_of_harmonic": 29, "four_phonon_percent_of_heat_carrying_phonons_scattering": 16, "tunnelling_percent_of_conductivity": 3}, "structure": {"cell": {"a": 4.753, "c": 7.875}, "sites": [["Sr", "1a", 0, 0, 0], ["Mg", "1b", "1/3", "2/3", 0.3668], ["Mg", "1c", "2/3", "1/3", 0.6203], ["Bi", "1b", "1/3", "2/3", 0.743], ["Sb", "1c", "2/3", "1/3", 0.2532]], "relaxed_in": "r²SCAN+rVV10", "starting_structure": "a calculated one from the Open Quantum Materials Database"}, "ground_state": {"method": "r²SCAN+rVV10", "program": "dft", "energy_above_hull_meV_per_atom": 2, "magnetic_order": "none"}, "notes_on_the_results": {"notes": ["The conductivity would be 23% higher without four-phonon scattering, and 1% lower in the relaxation-time approximation.", "Our own correction for the longest sound waves, which phono3py's mesh samples poorly, gives 6% of the conductivity.", "The grains' walls are taken to scatter every phonon. The conductivity in grains includes 0.07 W/(m K) of tunnelling, which was calculated again with the walls' scattering added to the modes' widths. The values by axis within one grain include tunnelling.", "Tunnelling isn't calculated again for the mean values without four-phonon scattering and with one isotope of each element, but is held at 0.07 W/(m K).", "By the fitted force constants, the lowest optical mode at Γ is 67 cm⁻¹, moving the atoms mostly perpendicular to c, with 45% of its kinetic energy on Sb and 43% on Bi; and the lowest mode of the waves that double the cell, at A, is 41 cm⁻¹, moving the atoms mostly perpendicular to c, with 73% of its kinetic energy on Bi and 17% on Sr. A mode can be low because its atoms are heavy, so these shares needn't show which atom is held most loosely.", "A separate calculation of its harmonic spectrum, by frozen waves, found no imaginary mode at its own wavevectors."]}, "run_times": {"this_property": ["Drawing of randomly displaced supercells: 1 s on 4 vCPUs (AMD EPYC).", "r²SCAN+rVV10 single point, 88 runs: from 6 s (30 atoms, 2×2×2 k-mesh) to 17 s (30 atoms, 18 k-points) on 16 vCPUs (AMD EPYC), summing to 14 min.", "r²SCAN+rVV10 single point, 82 runs: from 12 s (20 atoms, 2×2×2 k-mesh) to 25 s (25 atoms, 8 k-points) on 4 vCPUs (AMD EPYC), summing to 23 min.", "r²SCAN DFPT permittivity and Born charges with their ground state (5 atoms, 144 k-points, 847-point k-mesh for the density and further k-points of its own for the field's response): 1.7 min on 4 vCPUs (AMD EPYC).", "phono3py and FourPhonon, phonon Boltzmann transport with three-phonon scattering and randomly sampled four-phonon processes, after a fit of force constants to given forces (5 atoms, 2,601 three-phonon q-points): 3.5 min on 16 vCPUs (AMD EPYC).", "Together these used 6.4 vCPU-hours."]}}